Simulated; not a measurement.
{"formula": "LaBiO2Te", "space_group": "I4mm", "property": "infrared spectrum", "method": {"name": "r²SCAN, from the harmonic vibrations at Γ and the Born charges", "program": "dft", "known_error": "In our tests of r²SCAN on 200 measured infrared and Raman lines of 41 crystals, half of the frequencies were within 1.6% and nine in ten within 7%, soft ones worst, but no intensity was compared with a measurement."}, "notes": ["By symmetry, the optical modes are B1, seen in Raman spectra alone; and 3A1 + 4E, seen in both Raman and infrared spectra.", "Only a few kinds of bond are examined in naming a mode's motion, so it may also stretch others.", "The lines are at their harmonic, transverse frequencies. Stability away from Γ wasn't calculated. Intensities are areas, averaged over directions and for a mole of the formula as it's written. A relative one has the largest as 100, and is null where symmetry forbids the line. Brackets give the direction of the field that is absorbed. Only the main shares of the kinetic energy are given.", "r²SCAN can greatly overstate the polar distortion of a salt of Pb or Bi, and the frequencies and the static permittivity may then be well off.", "The values leave out spin–orbit coupling.", "The remaining notes are on the crystal's structure and ground state.", "Without spin–orbit coupling, the gap in r²SCAN of a compound of Pb, Bi or Po can be far wider than the real one, as it is in PbTe and Bi₂Te₃.", "With spin–orbit coupling a gap in r²SCAN is usually too narrow, so it needn't be nearer the real one than the gap without."], "caution": "Some of these results are doubtful; see the notes after them.", "structure": {"cell": {"a": 4.068, "c": 12.886}, "sites": [["La", "2a", 0, 0, 0], ["Bi", "2a", 0, 0, 0.3128], ["O", "4b", 0, 0.5, 0.4005], ["Te", "2a", 0, 0, 0.6516]], "relaxed_in": "r²SCAN", "starting_structure": "a calculated one from the Open Quantum Materials Database"}, "values": {"infrared_active_lines": 7, "strongest_line_cm-1": 249, "its_intensity_km_per_mol": 3511, "total_intensity_km_per_mol": 5934, "highest_polar_longitudinal_frequency_cm-1": 495, "lines": [{"frequency_cm-1": 40, "symmetry": "E (⊥ c)", "relative_intensity": 19, "raman_active": true, "kinetic_energy": "Bi 50%, Te 45%"}, {"frequency_cm-1": 83, "symmetry": "A1 (∥ c)", "relative_intensity": 6, "raman_active": true, "kinetic_energy": "Te 72%, Bi 20%"}, {"frequency_cm-1": 105, "symmetry": "E (⊥ c)", "relative_intensity": 0, "raman_active": true, "kinetic_energy": "La 61%, Te 28%"}, {"frequency_cm-1": 169, "symmetry": "A1 (∥ c)", "relative_intensity": 0, "raman_active": true, "kinetic_energy": "La 62%, Bi 37%"}, {"frequency_cm-1": 249, "symmetry": "E (⊥ c)", "relative_intensity": 100, "raman_active": true, "kinetic_energy": "O 91%", "motion": "stretches Bi–O"}, {"frequency_cm-1": 325, "symmetry": "B1", "relative_intensity": null, "raman_active": true, "kinetic_energy": "O 100%", "motion": "stretches La–O and Bi–O"}, {"frequency_cm-1": 385, "symmetry": "A1 (∥ c)", "relative_intensity": 42, "raman_active": true, "kinetic_energy": "O 94%", "motion": "stretches La–O and Bi–O"}, {"frequency_cm-1": 408, "symmetry": "E (⊥ c)", "relative_intensity": 0, "raman_active": true, "kinetic_energy": "O 99%", "motion": "stretches La–O"}]}, "ground_state": {"method": "r²SCAN", "program": "dft", "energy_above_hull_meV_per_atom": 51, "magnetic_order": "none"}, "notes_on_the_results": {"notes": ["The Born charges, as means over directions and each element's atoms, are 4.65 for La, 5.59 for Bi, −3.58 for O and −3.07 for Te. A line's dipole needn't follow from the mean Born charges, since their principal values run from 4.11 to 6.33 for Bi.", "The stiffness against its softest strain is too small, or too uncertain, to tell whether the structure is mechanically stable."]}, "run_times": {"this_property": ["r²SCAN DFPT Γ-point phonons, permittivity and Born charges with their ground state (5 atoms, 243 k-points, 1,125-point k-mesh for the density and further k-points of its own for the field's response): 51 s on 16 vCPUs (Intel Xeon).", "r²SCAN DFPT Γ-point phonons with their ground state (5 atoms, 800 k-points): 33 s on 16 vCPUs (Intel Xeon).", "Together these used 22 vCPU-minutes."]}}